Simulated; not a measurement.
{"reaction": "SbBr3 + HF → SbFBr2 + HBr", "what": "Exchange of Br in antimony tribromide with HF, in the gas", "about": "Each species is calculated as one uncharged molecule in vacuum, in its lowest form found, whatever its form in a real solid, liquid or vapour. Molecules are chosen to fill series, and some have never been made.", "series": ["Exchange of Br in MBr3 with HF, in the gas", "Exchange of X in SbX3 with HF, in the gas", "Exchange of Br in SbBr3 with a co-reactant, in the gas"], "method": {"program": "The DFT code, in Gaussian basis sets, with all electrons and scalar relativity (X2C).", "structures": "Shapes, conformers and spins were searched with the learned potential OrbMol-v2. The lowest few of each spin were then relaxed in PBE0-D3(BJ), which also gave the harmonic vibrations. That used x2c-TZVPPall on C and H, and the energies' basis on other atoms.", "energies": "Single points on those structures, each with a search for lower electronic states, in x2c-TZVPPall (quadruple zeta from K on) with added diffuse functions, and with no counterpoise correction. Open shells are unrestricted, and so is a singlet where that lowers it. Each species has the spin that is lowest in ωB97M-V, which is the main method. ωB97M(2) is a double hybrid.", "CCSD(T)": "On restricted Hartree–Fock orbitals, in x2c-TZVPPall, plus MP2's change on going to x2c-QZVPPall with added diffuse functions. Hf to Hg instead have cc-pwCVTZ-PP and cc-pwCVQZ-PP, with core potentials. The valence is correlated, with any shells just under it, and the rest is frozen. It isn't extrapolated to a complete basis.", "thermal_terms": "An ideal gas at 1 bar, of rigid rotors with PBE0-D3(BJ)'s unscaled harmonic vibrations. The entropy of modes under about 100 cm⁻¹ is damped by Grimme's formula. Only one conformer counts, so entropies and free energies of floppy molecules are rough. All the methods share these terms, and the spin–orbit shift.", "charges_and_bond_orders": "Intrinsic charges and spin populations come from the DFT code's own form of intrinsic atomic orbitals, and bond orders are Wiberg–Mayer indices in similar orbitals.", "spin_orbit_coupling": "Its shift is that of self-consistent two-component PBE0, in a triple-zeta basis with spin–orbit core potentials on heavy atoms. A light degenerate radical has its first-order lowering instead, and a free F, Cl or Br atom has its hydride's shift plus that lowering (an atom's from the DFT code's built-in PBE atom)."}, "check_against_measurements": "This reaction counts as unchecked, as the check had too few cases like it. On 30 measured exchange enthalpies (nearly all the mean, per ligand, of replacing all of a centre's halides, methyls or hydrides with HF or water), ωB97M-V is off by a mean of 5 kJ/mol (11%), and passes the marks that were set beforehand.", "check_of_the_search": "Of 139 random reactions that were searched again, with 2.5 times the effort and other random starts, 0 of 263 species and 2 of 32 saddles came out over 4 kJ/mol lower. The largest fall in a barrier was 41 kJ/mol (13%). The reaction enthalpies moved by a mean of 0.1 kJ/mol (0.04%). That leaves out 1 whose repeat hadn't ended.", "products_less_reactants": {"enthalpy_at_298_K_kJ_per_mol": {"ωB97M-V": 22.2, "PBE0-D3(BJ)": 35.2, "r²SCAN-D4": 21.9, "ωB97M(2)": 25.3, "CCSD(T)": 31.2}, "agreement": "The 5 values agree on its sign. They span 13 kJ/mol, or 60% of ωB97M-V's.", "its_parts_kJ_per_mol": {"ωB97M-V electronic energy": 28.8, "spin–orbit shift": 0.8, "PBE0-D3(BJ) zero-point energy": -5.8, "heating to 298 K": -1.6}, "PBE0-D3(BJ)_entropy_at_298_K_J_per_mol_K": 15, "ωB97M-V_Gibbs_energy_at_1_bar_kJ_per_mol": {"298 K": 18, "500 K": 14, "700 K": 10}, "D3(BJ)_dispersion's_part_of_PBE0's_value_kJ_per_mol": 5.2}, "barrier": {"path": "One step, in the reactant's spin, in which one molecule of the co-reactant binds to the centre, and passes a hydrogen to the leaving ligand's donor atom. No other mechanism was searched, and one may be faster. Any complex of the two reactants isn't calculated here. Where a Lewis acid meets a base such as NH3 or H2O, the barrier from their complex can be higher by 100 kJ/mol or more.", "search": "It's the lowest found in 16 tries with the learned potential OrbMol-v2, refined in PBE0-D3(BJ). It was followed downhill to both sides in PBE0-D3(BJ) too.", "check_against_measurements": "This kind of step is unchecked, as the check had no such case. A check on 9 measured activation energies (of β-hydride elimination from alkyls of B, Al and Ga, and of the decay of SiH4, Si2H6 and GeH4) missed its marks, as only 5 gave a saddle in PBE0. With ωB97M-V added for such saddles, 9 of the same cases give one, and ωB97M-V is off by a mean of 10 kJ/mol (6.3%), and most on Si2H6, whose saddle lies under its products. Its changes between like molecules are 83% off, and too few are clear for a verdict.", "from_the_separate_reactants_to_the_saddle_without_tunnelling": {"enthalpy_at_298_K_kJ_per_mol": {"ωB97M-V": 59.0, "PBE0-D3(BJ)": 55.4, "r²SCAN-D4": 41.1, "ωB97M(2)": 64.4, "CCSD(T)": 69.5}, "agreement": "The 5 values agree on its sign. They span 28 kJ/mol, or 48% of ωB97M-V's.", "its_parts_kJ_per_mol": {"ωB97M-V electronic energy": 67.0, "spin–orbit shift": 0.5, "PBE0-D3(BJ) zero-point energy": -3.3, "heating to 298 K": -5.2}, "PBE0-D3(BJ)_entropy_at_298_K_J_per_mol_K": -133, "ωB97M-V_Gibbs_energy_at_1_bar_kJ_per_mol": {"298 K": 99, "500 K": 127, "700 K": 155}, "D3(BJ)_dispersion's_part_of_PBE0's_value_kJ_per_mol": -4.3}, "saddle_in_PBE0-D3(BJ)": {"imaginary_wavenumber_cm⁻¹": 237, "breaking": [{"bond": "F–H", "length_Å": 1.108, "order": 0.4}, {"bond": "Sb–Br", "length_Å": 2.964, "order": 0.33}], "forming": [{"bond": "Br–H", "length_Å": 1.736, "order": 0.46}, {"bond": "Sb–F", "length_Å": 2.138, "order": 0.34}], "moving_hydrogen's_intrinsic_charge_e": 0.34, "centre's_intrinsic_charge_e": 1.09, "atoms_Å": "Sb 0.000 0.000 0.000; Br 1.007 -1.851 -1.373; Br -0.396 2.920 0.316; Br 1.615 -0.080 1.862; F 1.210 1.283 -1.207; H 0.748 2.187 -0.764"}}, "rates": {"method": "Transition-state theory for this one path, with no tunnelling or recrossing, for a free precursor molecule in 100 Pa of the co-reactant. It's capped where the step or its reverse would outrun the collisions of hard spheres 5 Å across. Where the two bind by over about 90 kJ/mol, most of the precursor can be held as their complex, and reacts more slowly than this. It's the forward rate alone, in the high-pressure limit, so a small molecule at a reactor's pressure can be far slower, and a surface far faster. The rates aren't checked against measurements, and an error of 10 kJ/mol changes one 8-fold at 300 °C. The methods share their entropies, whose error can be tenfold too, and isn't in the spread.", "200 °C": {"log10_of_the_rate_per_s": {"ωB97M-V": -3.6, "PBE0-D3(BJ)": -3.2, "r²SCAN-D4": -1.6, "ωB97M(2)": -4.2, "CCSD(T)": -4.7}, "spread_across_methods_in_powers_of_ten": 3.1, "in_ωB97M-V": {"set_by": "the saddle", "ΔH_kJ_per_mol": 58, "log10_of_the_prefactor_of_exp(−ΔH/RT)_per_s": 2.8}}, "300 °C": {"log10_of_the_rate_per_s": {"ωB97M-V": -2.4, "PBE0-D3(BJ)": -2.1, "r²SCAN-D4": -0.8, "ωB97M(2)": -2.9, "CCSD(T)": -3.4}, "spread_across_methods_in_powers_of_ten": 2.6, "in_ωB97M-V": {"set_by": "the saddle", "ΔH_kJ_per_mol": 58, "log10_of_the_prefactor_of_exp(−ΔH/RT)_per_s": 2.9}}, "400 °C": {"log10_of_the_rate_per_s": {"ωB97M-V": -1.6, "PBE0-D3(BJ)": -1.3, "r²SCAN-D4": -0.2, "ωB97M(2)": -2.0, "CCSD(T)": -2.4}, "spread_across_methods_in_powers_of_ten": 2.2, "in_ωB97M-V": {"set_by": "the saddle", "ΔH_kJ_per_mol": 58, "log10_of_the_prefactor_of_exp(−ΔH/RT)_per_s": 3.0}}}, "species": [{"species": "SbBr3", "name": "antimony tribromide", "formula": "Br3Sb", "spin": "singlet", "starts_relaxed": {"by the learned potential": 16, "by DFT, until clearly higher": 3}, "in_PBE0-D3(BJ)": {"bonds_to_the_centre": [{"ligand": "Br", "count": 3, "distances_Å": {"Sb–Br": 2.493}, "bond_order": 0.91, "relaxed_force_constant_N_per_m": 179, "ligand's_intrinsic_charge_e": -0.29}], "angles_degrees": {"Br–Sb–Br": [98]}, "centre's_charge_e": {"intrinsic": 0.87, "Bader": 1.36}, "dipole_moment_D": 2.07, "highest_filled_level_eV": -8.09, "orbital_gap_eV": 5.92, "zero_point_energy_kJ_per_mol": 6.1, "entropy_at_298_K_J_per_mol_K": 368, "strongest_harmonic_infrared_bands_[cm⁻¹,km/mol]": [[251, 91], [259, 9]], "atoms_Å": "Sb 0.000 0.000 0.000; Br 2.048 -1.211 -0.745; Br 1.031 2.230 0.425; Br -0.075 -0.822 2.353"}}, {"species": "HF", "name": "hydrogen fluoride", "formula": "HF", "smiles": "F", "spin": "singlet"}, {"species": "SbFBr2", "name": "dibromofluoroantimony", "formula": "Br2FSb", "spin": "singlet", "starts_relaxed": {"by the learned potential": 16, "by DFT, until clearly higher": 3}, "in_PBE0-D3(BJ)": {"bonds_to_the_centre": [{"ligand": "F", "count": 1, "distances_Å": {"Sb–F": 1.903}, "bond_order": 0.62, "relaxed_force_constant_N_per_m": 373, "ligand's_intrinsic_charge_e": -0.58}, {"ligand": "Br", "count": 2, "distances_Å": {"Sb–Br": 2.484}, "bond_order": 0.94, "relaxed_force_constant_N_per_m": 186, "ligand's_intrinsic_charge_e": -0.29}], "angles_degrees": {"Br–Sb–Br": [99], "Br–Sb–F": [96]}, "centre's_charge_e": {"intrinsic": 1.17, "Bader": 1.63}, "dipole_moment_D": 2.6, "highest_filled_level_eV": -8.39, "orbital_gap_eV": 6.23, "zero_point_energy_kJ_per_mol": 9.1, "entropy_at_298_K_J_per_mol_K": 358, "strongest_harmonic_infrared_bands_[cm⁻¹,km/mol]": [[145, 2], [157, 4], [260, 82], [622, 87]], "atoms_Å": "Sb 0.000 0.000 0.000; F -0.968 1.301 0.995; Br 0.196 1.353 -2.074; Br 2.216 0.504 1.001"}}, {"species": "HBr", "name": "hydrogen bromide", "formula": "HBr", "smiles": "Br", "spin": "singlet"}], "run_times": ["search over shapes, conformers and spins, with the learned potential OrbMol-v2, 4 runs (2 to 4 atoms): 10 to 20 s each on 4 vCPUs (AMD EPYC).", "PBE0-D3(BJ) relaxations and vibrations, in the DFT code, 4 runs (2 to 4 atoms): 4 to 466 s each on 4 vCPUs (AMD EPYC).", "single points in four functionals, with PBE0's charges and bond orders, in the DFT code, 5 runs (2 to 6 atoms): 9 to 157 s each on 4 vCPUs (AMD EPYC).", "PBE0 single points without and with spin–orbit coupling, in the DFT code, 5 runs (2 to 6 atoms): 3 to 17 s each on 4 vCPUs (AMD EPYC).", "CCSD(T) in a triple-zeta basis, and MP2 in a quadruple-zeta one, in the DFT code, 2 runs (4 to 6 atoms): 28 to 78 s each on 16 vCPUs (AMD EPYC).", "CCSD(T) in a triple-zeta basis, and MP2 in a quadruple-zeta one, in the DFT code, 2 runs (2 atoms): 3 s each on 4 vCPUs (AMD EPYC).", "CCSD(T) in a triple-zeta basis, and MP2 in a quadruple-zeta one, in the DFT code (4 atoms): 32 s on 8 vCPUs (AMD EPYC).", "search for the saddle point, with the learned potential OrbMol-v2 (6 atoms): 72 s on 4 vCPUs (AMD EPYC).", "PBE0-D3(BJ) saddle search and vibrations, in the DFT code (6 atoms): 759 s on 4 vCPUs (AMD EPYC)."]}